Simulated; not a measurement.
{"formula": "Na3Dy2AcTe6", "space_group": "C2/m", "property": "band gap", "method": {"name": "HSE06, without phonons or spin–orbit coupling, but for the values that name the coupling", "program": "our DFT code", "known_error": "In our tests on six semiconductors with 4f electrons in the core, HSE06's gap was narrower than the measured one, mostly an edge of absorption, by 0.35 eV on average and by up to 0.6."}, "notes": ["HSE06's band edges were sought on its k-mesh, at points where the ground state's bands lie at or near their edges, and where its own levels pointed to a narrower gap. So a place that symmetry doesn't fix is usually taken from those bands, and is only rough.", "Real 4f levels can lie within the gap, and absorb light below it.", "Coordinates of k are in the reciprocal axes of the conventional cell.", "The remaining notes are on the crystal's structure and ground state.", "Dy is calculated as trivalent, with its 4f electrons held in the core, so their moment and levels are left out. Its PAW file is pslibrary's, regenerated with an added f projector that was set by agreement with VASP.", "The ground state's values with spin–orbit coupling are our DFT code's without it, plus the changes that VASP finds in r²SCAN, since our DFT code can't add it with our PAW files that hold 4f electrons in the core."], "caution": "The crystal's structure or ground state is in some doubt; see the notes after the results.", "values": {"band_gap_eV": 2.01, "gap_type": "indirect", "valence_top_at": "Γ", "conduction_bottom_at": "zone-boundary point k = (0, 1, 0)", "least_direct_gap_eV": 2.47, "least_direct_gap_at": "near k = (0, 0.79, 0)", "band_gap_with_spin_orbit_eV": 1.72, "least_direct_gap_with_spin_orbit_eV": 2.33}, "structure": {"cell": {"a": 7.812, "b": 13.54, "c": 7.878, "beta": 109.45}, "sites": [["Na", "2a", 0, 0, 0], ["Na", "4g", 0, 0.3387, 0], ["Dy", "4h", 0, 0.1676, 0.5], ["Ac", "2d", 0, 0.5, 0.5], ["Te", "4i", 0.2278, 0, 0.7404], ["Te", "8j", 0.243, 0.1762, 0.2594]], "relaxed_in": "r²SCAN+rVV10", "starting_structure": "a calculated one from the Alexandria database"}, "ground_state": {"method": "r²SCAN+rVV10", "program": "our DFT code", "energy_above_hull_meV_per_atom": 12, "band_gap_eV": 1.67, "band_gap_with_spin_orbit_eV": 1.38, "magnetic_order_without_4f_moments": "none"}, "notes_on_the_results": {"notes": ["The gap with spin–orbit coupling is HSE06's, less the 0.29 eV that the coupling takes from the gap in VASP's r²SCAN on this structure. That is only an estimate, and may be too wide, since VASP's band edges weren't searched for. The least direct gap with it is estimated in the same way. The coupling can't be added in our DFT code, since our PAW files with 4f electrons in the core are only scalar-relativistic.", "The remaining notes are on the crystal's structure and ground state.", "The ground state's band edges weren't searched for again with spin–orbit coupling, so its gap with that may be too wide."]}, "run_times": {"this_property": ["Our DFT code, HSE06 single point with band energies (12 atoms, 3×3×3 k-mesh, bands at 7 k-points): 5.0 min on 32 vCPUs (Intel Xeon)."]}}